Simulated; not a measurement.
{"formula": "Na3Bi2ScS6", "space_group": "C2/m", "property": "refractive index and optical absorption", "method": {"name": "r²SCAN by independent particles, moved to HSE06's gap, without excitons, local fields, phonons or spin–orbit coupling", "program": "dft", "known_error": "In our tests on 54 crystals with direct gaps over 1.2 eV, it missed the refractive index measured below the gap by 3% on average, while Abbe numbers were about a quarter too high, and absorption near the edge was often only half the measured."}, "notes": ["If p, d or f levels of Bi form a band edge, spin–orbit coupling mixes them, which can brighten a weak or forbidden transition, though not one that parity forbids, and can shrink the spread between polarisations.", "The onsets share the error of HSE06's gap. In our tests on 56 compounds of Tl, Pb or Bi, HSE06 without spin–orbit coupling missed the measured gap by 0.5 eV on average, and was usually too wide.", "Coordinates of k are in the reciprocal axes of the conventional cell.", "The remaining notes are on the crystal's structure and ground state.", "Without spin–orbit coupling, the gap in r²SCAN of a compound of Pb, Bi or Po can be far wider than the real one, as it is in PbTe and Bi₂Te₃.", "With spin–orbit coupling a gap in r²SCAN is usually too narrow, so it needn't be nearer the real one than the gap without."], "caution": "Some of these results are doubtful; see the notes after them.", "values": {"refractive_index_at_long_wavelengths": 2.7, "electronic_permittivity": 7.31, "refractive_index_at_589_nm": 2.98, "refractive_index_at_589_nm_by_polarisation": {"perpendicular to the ab plane": 2.69, "along a": 3.12, "along b": 3.12}, "birefringence_at_long_wavelengths": 0.288, "birefringence_at_589_nm": 0.43, "abbe_number": 7.0, "onset_of_direct_absorption_at_1_per_μm_eV": 3.06, "onset_above_band_gap_eV": 0.51, "onset_of_direct_absorption_at_10_per_μm_eV": 3.13, "direct_absorption_at_589_nm_per_μm": 0, "efficiency_of_an_ideal_solar_cell_0.5_μm_thick_by_direct_absorption_percent": 3.5}, "structure": {"cell": {"a": 6.874, "b": 11.914, "c": 7.035, "beta": 109.12}, "sites": [["Na", "2a", 0, 0, 0], ["Na", "4g", 0, 0.3289, 0], ["Bi", "4h", 0, 0.166, 0.5], ["Sc", "2d", 0, 0.5, 0.5], ["S", "4i", 0.2637, 0, 0.7285], ["S", "8j", 0.2334, 0.3435, 0.7297]], "relaxed_in": "r²SCAN", "starting_structure": "a calculated one from the Alexandria database"}, "ground_state": {"method": "r²SCAN", "program": "dft", "energy_above_hull_meV_per_atom": 10, "magnetic_order": "none"}, "notes_on_the_results": {"notes": ["Every transition is moved up by 0.32 eV, which makes the least direct gap 2.77 eV, as in HSE06. The band gap in HSE06 is 2.56 eV, and without phonons nothing is absorbed between the two.", "The transition across r²SCAN's least direct gap, at a point near k = (0.03, 0, 0.15), is weak: its Kane energy 2|p|²/m is 0.03 eV, as a mean over polarisations. The first transition at that point whose mean Kane energy is 1 eV or more lies 0.65 eV higher.", "Some polarisation reaches 1 per μm at 3.05 eV, and at 3.17 eV all of them do, a spread of 0.12 eV. The first polarisation lies at 4° from a and the last perpendicular to the ab plane, 87° apart.", "Up to 10 eV, the mean ε₂, smoothed by 0.1 eV, has peaks of 9.3 at 3.4 eV, 16 at 4.5 eV and 4.1 at 8.8 eV.", "Sunlight (AM1.5G) offers 5.6 mA/cm² above the band gap of 2.56 eV, of which a film 500 nm thick on a mirror, with no reflection at its front, absorbs 1.7 by direct transitions. With only the radiative loss of a perfect absorber with that gap, a film's efficiency would be 3.5%.", "Spin–orbit coupling, which is left out, narrows the least direct gap by 0.57 eV, and may move the onsets by as much. The Abbe number would be lower, with the edge so near to blue light. A solar cell's efficiency could be far from this one."]}, "run_times": {"this_property": ["HSE06 single point with band energies (12 atoms, 36 k-points, bands at 5 k-points): 31 s on 16 vCPUs (Intel Xeon).", "r²SCAN single point with independent-particle optics (12 atoms, 4×4×4 k-mesh, 109 bands, k·p interpolation between the k-points): 2.6 min on 4 vCPUs (Intel Xeon).", "r²SCAN single point with independent-particle optics (12 atoms, 4×4×4 k-mesh, 1 k-point for the optics, 26 empty bands): 25 s on 4 vCPUs (Intel Xeon).", "Together these used 20 vCPU-minutes."]}}